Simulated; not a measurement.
{"formula": "Bi2MgZrO6", "space_group": "R3", "property": "orbital make-up of the electronic states", "method": {"name": "r²SCAN, with Löwdin's projections of the states", "program": "our DFT code", "known_error": "In our tests on 61 crystals, our DFT code and VASP agreed within 0.05 eV on a centre and 1 point on a share nine times in ten, but another choice of orbitals often changes a share by 10 to 60% of itself, and typically moves a centre by 0.1 eV, or by 0.3 for an early metal's d and 0.7 for a metal's p."}, "notes": ["Our DFT code projects the states on free atoms' orbitals, made orthogonal by Löwdin's method, and our own script averages over energy, so counts and shares are approximate.", "A shell's centre is the mean energy of the middle 80% of its filled states, over all its element's atoms, and its marks are the means around their 10% and 90% points. Its count includes its share of the bonds, so a formally empty shell has one too.", "What a shell has below the lowest energy that is counted, as in the 2s bands of N, O and F, is left out, so its count can be short.", "Energies are from the valence-band top, and states are counted down to −12 eV, or −17 for Bi 6s. A shell may have gaps between its marks, so its centre is a mean and needn't be a level. Weight in a distant band can pull a mark far out, and the centre too.", "The shares of the highest filled and the lowest empty state are means over any states that are degenerate with them. Those within 0.3 eV can differ, since a flatter band nearby can outweigh that state.", "The rest of the states lies in shells that aren't named, such as most elements' outer s, or in no orbital, as between the atoms. Most metals' empty p shells aren't projected on, so their neighbours' counts and shares take in part of that weight.", "These states are calculated without spin–orbit coupling, which would split Bi 6p.", "The remaining notes are on the crystal's structure and ground state.", "With spin–orbit coupling a gap in r²SCAN is usually too narrow, so it needn't be nearer the real one than the gap without."], "structure": {"cell": {"a": 5.743, "c": 14.382}, "sites": [["Bi", "3a", 0, 0, 0], ["Bi", "3a", 0, 0, 0.4965], ["Mg", "3a", 0, 0, 0.7131], ["Zr", "3a", 0, 0, 0.2148], ["O", "9b", 0.097, 0.3609, 0.7764], ["O", "9b", 0.1042, 0.7475, 0.277]], "relaxed_in": "r²SCAN", "starting_structure": "a calculated one from the Alexandria database"}, "values": {"filled_shells": {"Bi 6s": {"electrons_per_atom": 1.8, "centre_eV": -8.11, "lower_mark_eV": -9.6, "upper_mark_eV": -0.7}, "Bi 6p": {"electrons_per_atom": 1.3, "centre_eV": -3.44, "lower_mark_eV": -4.6, "upper_mark_eV": -1.5}, "Zr 4d": {"electrons_per_atom": 1.8, "centre_eV": -3.23, "lower_mark_eV": -5.4, "upper_mark_eV": -1.3}, "O 2p": {"electrons_per_atom": 5.1, "centre_eV": -2.25, "lower_mark_eV": -4.3, "upper_mark_eV": -0.6}}, "shares_within_0.3_eV_of_the_valence_band_top_percent": {"O 2p": 82, "Bi 6s": 11, "Bi 6p": 2, "Zr 4d": 2, "the rest": 3}, "shares_within_0.3_eV_of_the_conduction_band_bottom_percent": {"Bi 6p": 59, "O 2p": 15, "Zr 4d": 7, "the rest": 18}, "shares_of_the_highest_filled_state_percent": {"O 2p": 88, "Bi 6s": 8, "Bi 6p": 1, "Zr 4d": 1, "the rest": 3}, "shares_of_the_lowest_empty_state_percent": {"Bi 6p": 59, "O 2p": 15, "Zr 4d": 6, "the rest": 20}}, "ground_state": {"method": "r²SCAN", "program": "our DFT code", "energy_above_hull_meV_per_atom": 48, "magnetic_order": "none"}, "repeats": [{"of": "the analysis of the shells", "report": ["Our own script projected VASP's r²SCAN states of our DFT code's structure on free atoms' orbitals, made orthogonal by Löwdin's method, so counts and shares are approximate.", "Filled states per atom, of the shells that this analysis covers, with their centre, and in brackets their mean energies around the 10% and the 90% mark: Bi 6s, 1.8 electrons at −8.10 eV (−9.62 to −0.69); Bi 6p, 1.3 electrons at −3.44 eV (−4.62 to −1.46); Zr 4d, 1.8 electrons at −3.23 eV (−5.40 to −1.35); O 2p, 5.1 electrons at −2.26 eV (−4.31 to −0.64).", "Energies are from the valence-band top, and states are counted down to −12 eV, or −17 for Bi 6s. A shell may have gaps between its marks, and a little weight in a distant band can pull either one far out."]}, {"of": "the analysis of the band edges", "report": ["Our own script projected VASP's r²SCAN states of our DFT code's structure on free atoms' orbitals, made orthogonal by Löwdin's method, so counts and shares are approximate.", "States within 0.3 eV of the valence-band top: 82% O 2p, 11% Bi 6s, 2% Bi 6p, 1% Zr 4d and 3% in other orbitals. The highest filled state itself is 88% O 2p, 8% Bi 6s, 1% Bi 6p, 1% Zr 4d and 3% in other orbitals.", "States within 0.3 eV of the conduction-band bottom: 59% Bi 6p, 15% O 2p, 7% Zr 4d and 18% in other orbitals. The lowest empty state itself is 60% Bi 6p, 15% O 2p, 6% Zr 4d and 20% in other orbitals.", "The analysis covers only Bi 6s, Bi 6p, Zr 4d and O 2p, so any other shell, such as the s of Mg and Zr, counts among the other orbitals, however large its part."]}], "notes_on_the_results": {"notes": ["The remaining notes are on the crystal's structure and ground state.", "Without spin–orbit coupling, a wide gap in r²SCAN of an oxide of Bi is typically within about 10% of the measured edge of absorption."]}, "run_times": {"this_property": ["Our DFT code, r²SCAN single point with density of states (10 atoms, 6×6×6 k-mesh, 12×12×12 k-mesh for the density of states): 22 s on 16 vCPUs (AMD EPYC)."]}}